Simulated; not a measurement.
{"formula": "Mg2Ir5GeB2", "space_group": "P4/mbm", "property": "orbital make-up of the electronic states", "method": {"name": "r²SCAN, with Löwdin's projections of the states", "program": "our DFT code", "known_error": "In our tests on 61 crystals, our DFT code and VASP agreed within 0.05 eV on a centre and 1 point on a share nine times in ten, but another choice of orbitals often changes a share by 10 to 60% of itself, and typically moves a centre by 0.1 eV, or by 0.3 for an early metal's d and 0.7 for a metal's p."}, "notes": ["Our DFT code projects the states on free atoms' orbitals, made orthogonal by Löwdin's method, and our own script averages over energy, so counts and shares are approximate.", "A shell's centre is the mean energy of the middle 80% of its filled states, over all its element's atoms, and its marks are the means around their 10% and 90% points. Its count includes its share of the bonds, so a formally empty shell has one too.", "Energies are from the Fermi level, and states are counted down to −12 eV, or −17 for Ge 4s, Ge 4p and B 2p. A shell may have gaps between its marks, so its centre is a mean and needn't be a level. Weight in a distant band can pull a mark far out, and the centre too.", "Densities of states are of both spins, and are converged to about 5%, except beside narrow peaks and in dips. Those at the Fermi level are averaged over about 0.1 eV, so beside a steep edge they take in its tail.", "The rest of the states lies in shells that aren't named, such as most elements' outer s, or in no orbital, as between the atoms. Most metals' empty p shells aren't projected on, so their neighbours' counts and shares take in part of that weight.", "These states are calculated without spin–orbit coupling, which would split Ir 5d."], "values": {"filled_shells": {"Ir 5d": {"electrons_per_atom": 8.1, "centre_eV": -3.63, "lower_mark_eV": -6.8, "upper_mark_eV": -1.4}, "Ge 4s": {"electrons_per_atom": 1.3, "centre_eV": -10.64, "lower_mark_eV": -12.8, "upper_mark_eV": -6.0}, "Ge 4p": {"electrons_per_atom": 2.9, "centre_eV": -5.34, "lower_mark_eV": -8.8, "upper_mark_eV": -1.9}, "B 2p": {"electrons_per_atom": 2.6, "centre_eV": -5.64, "lower_mark_eV": -8.2, "upper_mark_eV": -2.0}}, "states_at_the_fermi_level_per_eV_per_atom": 0.12, "mean_states_per_eV_per_atom_in_ranges_from_the_fermi_level": {"−1.5 to 0 eV": 0.38, "−0.3 to 0 eV": 0.14, "0 to 0.3 eV": 0.16, "0 to 1.5 eV": 0.32}, "shares_at_the_fermi_level_percent": {"Ir 5d": 57, "B 2p": 10, "Ge 4p": 6, "Ge 4s": 1, "the rest": 26}, "states_at_the_fermi_level_per_eV_per_atom_of_its_element": {"Ir 5d": 0.14, "Ge 4s": 0.01, "Ge 4p": 0.07, "B 2p": 0.063}}, "structure": {"cell": {"a": 9.407, "c": 2.92}, "sites": [["Mg", "4g", 0.175, 0.675, 0], ["Ir", "2c", 0, 0.5, 0.5], ["Ir", "8j", 0.0727, 0.213, 0.5], ["Ge", "2a", 0, 0, 0], ["B", "4g", 0.375, 0.875, 0]], "relaxed_in": "r²SCAN", "starting_structure": "a calculated one from the Materials Project"}, "ground_state": {"method": "r²SCAN", "program": "our DFT code", "energy_above_hull_meV_per_atom": 0, "magnetic_order": "none"}, "notes_on_the_results": {"notes": ["Within 1.5 eV of the Fermi level the density of states, per eV and atom and averaged over about 0.1 eV, is highest (0.85) at the lower end of that range. Within 1.5 eV of the Fermi level it is lowest (0.12) at the Fermi level."]}, "run_times": {"this_property": ["Our DFT code, r²SCAN single point with density of states (20 atoms, 192 k-points, 1,078-point k-mesh for the density of states): 29 s on 16 vCPUs (AMD EPYC)."]}}